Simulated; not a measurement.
{"material": "amorphous Ge₂₇Se₇₃", "nominal_atomic_percent": {"Ge": 27.0, "Se": 73.0}, "how_its_cells_were_made": "A learned potential (a NEP) cooled 6 melts of about 100 atoms (starting temperature 1200 K) at 0.7 K/ps, under 0.3 GPa, and another, PET-MAD, annealed them. VASP, in r²SCAN+rVV10 without spin, then relaxed each glass's atoms and volume at 0 K. The melts were cooled under a load, which was chosen to bring six trial glasses near their measured densities. So fast a quench leaves more disorder than a real glass has, and the composition may really crystallise or unmix.", "cell": "Number 3 of 6. One cell's values scatter about the glass's.", "atoms_in_the_cell": {"Ge": 27, "Se": 73}, "structure": {"method": "A learned potential's quench, last relaxed in r²SCAN+rVV10 by our DFT code.", "cubic_cell_side_angstrom": 14.84, "positions_angstrom": {"Ge": [[6.49, 3.05, 7.23], [6.22, 4.13, 10.76], [13.01, 1.13, 7.5], [4.58, 2.6, 2.46], [10.23, 5.17, 3.22], [12.23, 13.99, 14.07], [0.49, 9.5, 13.11], [0.41, 8.13, 4.38], [8.79, 6.58, 0.4], [1.98, 11.2, 10.37], [3.96, 9.22, 12.64], [0.77, 13.74, 8.29], [11.52, 7.71, 8.97], [1.99, 4.97, 3.28], [12.33, 2.57, 13.87], [4.21, 11.68, 4.38], [11.7, 3.66, 5.52], [9.91, 14.37, 11.19], [13.85, 6.88, 11.18], [0.32, 4.04, 0.72], [10.31, 12.06, 1.91], [4.78, 0.4, 5.41], [12.44, 9.13, 5.44], [5.31, 2.3, 13.72], [7.53, 11.95, 3.29], [12.36, 4.33, 9.12], [6.37, 7.83, 13.88]], "Se": [[6.84, 4.0, 13.07], [7.07, 14.78, 5.58], [6.19, 0.52, 0.2], [1.91, 11.38, 3.9], [4.29, 6.94, 13.22], [7.55, 2.72, 9.36], [11.6, 1.3, 5.61], [7.29, 11.11, 5.54], [14.56, 13.55, 14.29], [11.53, 0.99, 0.59], [6.81, 1.85, 2.03], [6.44, 6.41, 10.15], [10.58, 3.12, 12.3], [10.67, 7.87, 1.06], [6.75, 7.35, 1.32], [11.91, 7.71, 12.37], [12.21, 14.04, 11.69], [4.27, 1.46, 11.76], [13.04, 7.74, 3.61], [10.71, 12.22, 14.43], [3.54, 9.43, 10.31], [9.92, 7.53, 3.26], [9.73, 14.51, 8.79], [10.96, 9.16, 10.78], [9.18, 4.38, 1.23], [1.58, 11.54, 8.07], [10.66, 8.5, 6.93], [0.9, 7.21, 12.56], [6.41, 5.37, 6.64], [8.62, 10.39, 1.89], [11.88, 2.05, 9.38], [10.43, 5.64, 9.45], [4.28, 4.54, 3.8], [4.98, 6.14, 8.33], [7.9, 2.15, 5.5], [0.71, 3.0, 2.85], [5.38, 12.55, 2.51], [13.58, 9.83, 14.65], [5.42, 9.76, 5.07], [11.29, 11.17, 5.08], [13.91, 4.55, 10.91], [3.43, 0.77, 3.46], [9.3, 12.21, 8.48], [12.34, 4.13, 3.3], [6.08, 10.09, 13.26], [12.37, 11.72, 3.05], [14.65, 9.48, 6.24], [1.42, 6.12, 1.25], [13.24, 13.69, 8.05], [14.62, 11.67, 0.86], [3.96, 13.16, 6.23], [7.41, 12.13, 9.83], [3.92, 3.52, 10.7], [8.52, 12.52, 11.88], [1.77, 9.31, 2.78], [1.48, 0.23, 6.45], [4.35, 1.99, 7.14], [9.08, 1.34, 12.51], [1.29, 2.63, 13.9], [14.68, 10.79, 11.26], [1.51, 6.2, 5.24], [8.41, 7.0, 12.93], [1.17, 14.52, 10.51], [3.88, 3.51, 0.36], [9.56, 4.77, 5.48], [12.96, 4.63, 0.04], [13.89, 7.75, 8.99], [9.1, 13.73, 3.11], [14.23, 1.62, 12.79], [13.23, 4.82, 6.95], [2.48, 10.36, 14.06], [0.3, 2.15, 7.18], [3.01, 13.2, 11.09]]}}, "density": {"method": "The volume that VASP's r²SCAN+rVV10 gave after the learned potential's quench.", "known_error": "It was about 4% under the measured density in 32 chalcogenide glasses and films.", "g_per_cm3": 3.93}, "thermal_conductivity": {"method": "Calculated by the harmonic theory of Allen and Feldman, in r²SCAN+rVV10 without spin, by our plane-wave PAW DFT code. That relaxed the cell's atoms again at its volume, to 0.003 eV/Å, and found its force constants by perturbation theory, at 300 eV and Γ. They were interpolated to 4×4×4 wavevectors, with the long-ranged forces of the Born charges. A mode's diffusivity sums its couplings to the others by the heat flux, and we gave that sum's delta function a Gaussian's standard deviation of 0.4 meV, which is four spacings of the lower half of the modes. The modes have Bose–Einstein statistics, and the structure is frozen at every temperature. Anharmonicity, the long free paths of sound waves, any electrons' heat and a film's interfaces are left out.", "known_error": "It usually reads low, and it failed its check on changes. For about 35 chalcogenide glasses and films at room temperature, it gave a median of about 0.75 of the measured value, and 0.6 to 1.15 for eight in ten. Most bulk selenides read about 0.7, as did Ge₂Sb₂Te₅, the best-measured film, while one laboratory's films and two Te-rich glasses mostly read high. It followed the changes among bulk Ge–Ga–Se glasses, but among like tellurides it did worse than assuming none. Other temperatures are unchecked, and many such glasses soften or crystallise below 600 K.", "at_300_k_w_per_m_k": 0.138, "along_x_y_and_z_at_300_k_w_per_m_k": [0.133, 0.136, 0.144], "by_temperature_w_per_m_k": {"100 K": 0.12, "150 K": 0.129, "200 K": 0.134, "250 K": 0.136, "300 K": 0.138, "400 K": 0.139, "500 K": 0.14, "600 K": 0.14}}, "dielectric_response": {"method": "Perturbation theory in r²SCAN+rVV10 by our DFT code, on one shifted k-point, with the ions' part from the harmonic modes at Γ. One soft mode can dominate that part in a cell.", "known_error": "These weren't checked against measurements, and defect levels in a quenched cell's gap can inflate them. In 99 chalcogenide cells the electronic constant was a median 6% above that of a method in VASP, and the static one 9%.", "electronic_dielectric_constant": 5.46, "static_dielectric_constant": 7.1, "mean_born_charges_e": {"Ge": 2.27, "Se": -0.84}}, "run_times": ["r²SCAN+rVV10 relaxation, perturbation theory with a field and Allen–Feldman sums in our DFT code (100 atoms): 1,289 s on 16 vCPUs (AMD EPYC)."]}